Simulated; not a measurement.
{"material": "amorphous As₃₉Ge₉Se₅₂", "nominal_atomic_percent": {"As": 39.0, "Ge": 9.0, "Se": 52.0}, "how_its_cells_were_made": "A learned potential (a NEP) cooled 6 melts of about 100 atoms (starting temperature 1200 K) at 0.7 K/ps, under 0.3 GPa, and another, PET-MAD, annealed them. VASP, in r²SCAN+rVV10 without spin, then relaxed each glass's atoms and volume at 0 K. The melts were cooled under a load, which was chosen to bring six trial glasses near their measured densities. So fast a quench leaves more disorder than a real glass has, and the composition may really crystallise or unmix.", "cell": "Number 1 of 6. One cell's values scatter about the glass's.", "atoms_in_the_cell": {"As": 38, "Ge": 9, "Se": 51}, "structure": {"method": "A learned potential's quench, last relaxed in r²SCAN+rVV10 by our DFT code.", "cubic_cell_side_angstrom": 14.118, "positions_angstrom": {"As": [[6.18, 11.58, 0.96], [13.12, 12.08, 12.48], [9.41, 7.97, 8.92], [9.57, 9.52, 12.19], [0.83, 11.1, 6.77], [7.62, 0.96, 13.58], [6.72, 13.0, 5.93], [0.06, 5.03, 1.51], [10.31, 13.86, 4.98], [13.03, 3.33, 2.95], [9.55, 6.02, 13.92], [6.13, 8.57, 8.86], [12.43, 11.47, 6.33], [5.42, 5.92, 10.94], [1.14, 3.66, 11.94], [4.49, 2.9, 12.79], [2.43, 9.17, 3.4], [3.83, 9.56, 8.99], [4.99, 6.33, 8.53], [2.61, 7.99, 5.55], [6.9, 6.58, 3.51], [5.97, 1.25, 11.68], [3.76, 11.37, 3.6], [6.25, 0.01, 1.29], [1.16, 1.18, 11.94], [13.35, 1.98, 8.89], [13.0, 0.17, 13.75], [3.0, 1.04, 13.59], [2.0, 2.67, 1.03], [8.22, 10.04, 3.81], [1.89, 7.55, 0.48], [6.5, 1.2, 6.89], [7.68, 4.96, 10.8], [9.93, 4.76, 2.02], [3.3, 3.46, 10.67], [13.52, 12.17, 2.74], [11.72, 7.14, 9.5], [13.01, 8.15, 7.57]], "Ge": [[8.12, 2.03, 3.72], [8.17, 12.96, 12.46], [10.86, 0.14, 10.56], [9.86, 7.12, 5.28], [3.52, 5.09, 2.61], [3.54, 13.31, 7.15], [12.64, 6.98, 13.23], [12.66, 5.01, 6.79], [1.87, 11.07, 0.19]], "Se": [[11.12, 1.19, 12.68], [2.65, 1.22, 10.02], [7.26, 2.66, 10.2], [3.72, 5.95, 0.39], [6.39, 8.12, 11.24], [1.46, 12.02, 12.19], [4.8, 5.81, 4.46], [7.98, 5.72, 5.54], [6.16, 2.49, 4.92], [0.48, 1.52, 2.5], [3.92, 2.77, 2.46], [0.5, 8.99, 4.8], [7.73, 4.66, 13.17], [11.77, 13.3, 1.55], [10.93, 1.84, 8.93], [13.95, 10.32, 1.15], [11.91, 5.99, 4.76], [0.77, 7.18, 12.42], [9.83, 8.98, 6.75], [2.93, 12.63, 1.65], [8.2, 13.96, 2.73], [8.98, 12.91, 6.83], [11.98, 9.03, 12.2], [9.38, 10.19, 9.88], [3.41, 9.29, 13.93], [0.37, 6.24, 7.56], [1.53, 12.93, 8.35], [6.18, 8.81, 4.06], [11.92, 10.88, 4.02], [13.58, 3.97, 10.27], [11.25, 2.86, 1.39], [7.77, 3.66, 2.03], [8.39, 10.76, 1.49], [13.5, 2.83, 6.59], [2.83, 13.2, 4.85], [11.3, 5.15, 12.51], [10.12, 11.71, 13.1], [5.54, 12.22, 7.95], [0.23, 9.76, 8.74], [8.63, 13.47, 10.17], [10.81, 5.25, 8.25], [12.57, 6.88, 1.51], [9.63, 8.18, 3.15], [4.13, 1.49, 7.33], [12.69, 12.79, 10.2], [6.31, 11.48, 12.7], [3.87, 9.77, 6.54], [1.35, 5.58, 3.47], [12.45, 13.85, 6.09], [10.0, 2.15, 5.16], [2.89, 7.36, 9.19]]}}, "density": {"method": "The volume that VASP's r²SCAN+rVV10 gave after the learned potential's quench.", "known_error": "It was about 4% under the measured density in 32 chalcogenide glasses and films.", "g_per_cm3": 4.44}, "thermal_conductivity": {"method": "Calculated by the harmonic theory of Allen and Feldman, in r²SCAN+rVV10 without spin, by our plane-wave PAW DFT code. That relaxed the cell's atoms again at its volume, to 0.003 eV/Å, and found its force constants by perturbation theory, at 300 eV and Γ. They were interpolated to 4×4×4 wavevectors, with the long-ranged forces of the Born charges. A mode's diffusivity sums its couplings to the others by the heat flux, and we gave that sum's delta function a Gaussian's standard deviation of 0.41 meV, which is four spacings of the lower half of the modes. The modes have Bose–Einstein statistics, and the structure is frozen at every temperature. Anharmonicity, the long free paths of sound waves, any electrons' heat and a film's interfaces are left out.", "known_error": "It usually reads low, and it failed its check on changes. For about 35 chalcogenide glasses and films at room temperature, it gave a median of about 0.75 of the measured value, and 0.6 to 1.15 for eight in ten. Most bulk selenides read about 0.7, as did Ge₂Sb₂Te₅, the best-measured film, while one laboratory's films and two Te-rich glasses mostly read high. It followed the changes among bulk Ge–Ga–Se glasses, but among like tellurides it did worse than assuming none. Other temperatures are unchecked, and many such glasses soften or crystallise below 600 K.", "at_300_k_w_per_m_k": 0.164, "along_x_y_and_z_at_300_k_w_per_m_k": [0.178, 0.168, 0.145], "by_temperature_w_per_m_k": {"100 K": 0.146, "150 K": 0.156, "200 K": 0.16, "250 K": 0.162, "300 K": 0.164, "400 K": 0.165, "500 K": 0.166, "600 K": 0.166}}, "dielectric_response": {"method": "Perturbation theory in r²SCAN+rVV10 by our DFT code, on one shifted k-point, with the ions' part from the harmonic modes at Γ. One soft mode can dominate that part in a cell.", "known_error": "These weren't checked against measurements, and defect levels in a quenched cell's gap can inflate them. In 99 chalcogenide cells the electronic constant was a median 6% above that of a method in VASP, and the static one 9%.", "electronic_dielectric_constant": 8.19, "static_dielectric_constant": 10.6, "mean_born_charges_e": {"As": 1.06, "Ge": 2.48, "Se": -1.22}}, "run_times": ["r²SCAN+rVV10 relaxation, perturbation theory with a field and Allen–Feldman sums in our DFT code (98 atoms): 965 s on 16 vCPUs (AMD EPYC)."]}